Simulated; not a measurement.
{"formula": "RbPuO3(SeO3)", "space_group": "P1", "property": "refractive index and optical absorption", "method": {"name": "r²SCAN by independent particles, moved to HSE06's gap, without excitons, local fields, phonons or spin–orbit coupling", "program": "dft", "known_error": "We have no test on magnets, and in our tests on 54 other crystals with direct gaps over 1.2 eV, it missed the refractive index measured below the gap by 3% on average."}, "notes": ["Spin–orbit coupling, which is left out, splits a partly filled f shell, and may change the gap and this spectrum markedly.", "The onsets share the error of HSE06's gap. We have no test on such magnets, and in our tests on four magnetic dioxides of actinides HSE06 missed the measured gap by 0.3 eV on average.", "Coordinates of k are in the reciprocal axes of the conventional cell.", "The remaining notes are on the crystal's structure and ground state.", "A partly filled 5f shell has several states in r²SCAN, and a calculation can end in one that is up to 0.1 eV per atom above the lowest, with another gap and another ranking of the magnetic orders.", "r²SCAN puts the filled 5f levels of plutonium too high and the empty ones too low, so the real gap may be much wider than r²SCAN's, as it was by 1.5 to 2 eV in our tests of three dioxides.", "With spin–orbit coupling a gap in r²SCAN is usually too narrow, so it needn't be nearer the real one than the gap without.", "r²SCAN can choose the wrong magnetic order, or give one to a crystal that really has none."], "caution": "The crystal's structure or ground state is in some doubt; see the notes after the results.", "values": {"refractive_index_at_long_wavelengths": 1.85, "electronic_permittivity": 3.44, "refractive_index_at_589_nm": 1.94, "refractive_index_at_589_nm_by_polarisation": {"at 36° from b": 1.77, "at 23° from c": 1.94, "at 43° from a": 2.1}, "birefringence_at_long_wavelengths": 0.259, "birefringence_at_589_nm": 0.331, "abbe_number": 11, "onset_of_direct_absorption_at_1_per_μm_eV": 2.98, "onset_above_band_gap_eV": 0.01, "onset_of_direct_absorption_at_10_per_μm_eV": 3.19, "direct_absorption_at_589_nm_per_μm": 0, "efficiency_of_an_ideal_solar_cell_0.5_μm_thick_by_direct_absorption_percent": 4.7}, "structure": {"cell": {"a": 5.853, "b": 5.645, "c": 6.179, "alpha": 88.98, "beta": 60.12, "gamma": 89.63}, "sites": [["Rb", "1a", 0, 0, 0], ["Pu", "1a", 0.6593, 0.5227, 0.669], ["Se", "1a", 0.2604, 0.5386, 0.418], ["O", "1a", 0.0251, 0.7133, 0.3919], ["O", "1a", 0.0347, 0.3607, 0.655], ["O", "1a", 0.365, 0.7179, 0.5699], ["O", "1a", 0.4057, 0.3303, 0.916], ["O", "1a", 0.6219, 0.7388, 0.8917], ["O", "1a", 0.7062, 0.3241, 0.429]], "relaxed_in": "r²SCAN", "starting_structure": "a calculated one from the Alexandria database"}, "ground_state": {"method": "r²SCAN", "program": "dft", "energy_above_hull_meV_per_atom": 146, "magnetic_order": "ferromagnetic", "kind_of_order_is_decided_in_this_method": false}, "notes_on_the_results": {"notes": ["Every transition is moved up by 1.04 eV, which makes the least direct gap 2.98 eV, as in HSE06. That is also its band gap, to within 0.02 eV.", "The transition across r²SCAN's least direct gap, at the zone-boundary point k = (0, 0, 0.5), is weak: its Kane energy 2|p|²/m is 0.05 eV, as a mean over polarisations. No transition at that point up to 3.0 eV higher has a mean Kane energy of 1 eV.", "Some polarisation reaches 1 per μm at 2.98 eV, and at 3.41 eV all of them do, a spread of 0.43 eV. The first polarisation lies at 36° from c and the last at 40° from c, 62° apart.", "Up to 10 eV, the mean ε₂, smoothed by 0.1 eV, has 5 peaks, of which the lowest in energy and the most prominent are 1.8 at 3.5 eV, 1.6 at 5.3 eV, 3.0 at 7.0 eV and 3.0 at 9.4 eV.", "Sunlight (AM1.5G) offers 2.0 mA/cm² above the band gap of 2.97 eV, of which a film 500 nm thick on a mirror, with no reflection at its front, absorbs 1.9. With only the radiative loss of a perfect absorber with that gap, a film's efficiency would be 4.7%.", "In a magnet one shift for all transitions is crude, and those within an ion's own shell, which colour many such crystals, are missing. Local fields, which are strong in a molecule or a molecular ion, would lower the index most along its bonds, and can halve the birefringence. With Pu, spin–orbit coupling could lower the edge by anything from almost nothing to about 1.2 eV, and no value from this spectrum is corrected for that. If p, d or f levels of Pu form a band edge, spin–orbit coupling mixes them, which can brighten a weak or forbidden transition, though not one that parity forbids, and can shrink the spread between polarisations. r²SCAN misplaces the f levels of Pu, so the transitions from or to them are unreliable.", "The remaining notes are on the crystal's structure and ground state.", "The ground state's moments on plutonium are the spins alone, without the orbital moments that spin–orbit coupling brings. The real moments on plutonium, and their order, may be quite different, or they may vanish.", "The magnetic order is undecided, since the lowest states are too close to rank with confidence."]}, "run_times": {"this_property": ["HSE06 single point with band energies (9 atoms, 48 k-points, bands at 5 k-points, spin-polarised): 5.2 min on 16 vCPUs (Intel Xeon).", "PBEsol+U single point, 2 runs (9 atoms, 3×3×3 k-mesh, spin-polarised): 36 to 41 s each on 4 vCPUs (Intel Xeon).", "PBEsol+U search for the lowest filling of the orbitals (9 atoms, 3×3×3 k-mesh, spin-polarised, light settings): 30 s on 4 vCPUs (Intel Xeon).", "HSE06 single point (9 atoms, 48 k-points, spin-polarised): 4.5 min on 16 vCPUs (Intel Xeon).", "r²SCAN single point with independent-particle optics, 2 runs (9 atoms, 240 k-points, spin-polarised): 2.4 min (1 k-point for the optics, 27 empty bands) and 8.2 min (47 empty bands, k·p interpolation between the k-points) on 16 vCPUs (Intel Xeon).", "Together these used 5.5 vCPU-hours."]}}